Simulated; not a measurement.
{"formula": "Fr2LiPuBr6", "space_group": "Fm-3m", "property": "relaxed structure and formation energy", "method": {"name": "r²SCAN+rVV10", "program": "dft", "known_error": "On compounds of Pa to Cm in our tests, with or without rVV10, it missed over 50 measured formation enthalpies by 0.07 to 0.08 eV per atom and 147 volumes by 2.2% on average."}, "notes": ["DFT took every step of the relaxation. No distortion of lower symmetry was looked for, except any that an order of spins or orbitals brings, so the crystal may be unstable against one.", "The values with spin–orbit coupling rest on a further run, with no atom moved and the spins started along c. All the others leave it out. With Pa to Cm we haven't tested the coupling's effect on the formation energy against measurement, and it can differ much between functionals and between programs.", "The hull is built from a list of measured and predicted phases of these elements, in the same method. Most of those were relaxed by a learned potential and then loosely by DFT, which in a few left the potential's cell as it was.", "The density takes Pu's mass number as 244.", "Our list of phases has no other structure of this formula, so none was compared.", "Nearly all the compounds of Fr from which the hull is built are copies of like elements' compounds, so a missing competing phase is likelier than usual.", "A partly filled 5f shell has several states in r²SCAN, and a calculation can end in one that is up to 0.1 eV per atom above the lowest, with another gap and another ranking of the magnetic orders.", "The moments on plutonium are the spins alone, without the orbital moment, which opposes the spin and is usually as large or larger. The real moments on plutonium, and their order, may be quite different, or they may vanish. With five 5f electrons plutonium's real moment is about 1 μB at most, and with six it is zero, so a larger spin here doesn't mean a larger real moment.", "Francium and plutonium have no stable isotopes, so this crystal is radioactive.", "With spin–orbit coupling a gap in r²SCAN+rVV10 is usually too narrow, so it needn't be nearer the real one than the gap without.", "r²SCAN+rVV10 can choose the wrong magnetic order, or give one to a crystal that really has none."], "caution": "Some of these results are doubtful; see the notes after them.", "structure": {"cell": {"a": 11.138}, "sites": [["Fr", "8c", 0.25, 0.25, 0.25], ["Li", "4a", 0, 0, 0], ["Pu", "4b", 0.5, 0.5, 0.5], ["Br", "24e", 0.2441, 0, 0]], "relaxed_in": "r²SCAN+rVV10", "before_relaxation": {"source": "a guess, made by putting other elements into another crystal's structure, with its cell estimated from like compounds, by learned potentials and a fit to DFT's volumes", "space_group": "Fm-3m", "cell": {"a": 11.297}, "sites": [["Fr", "8c", 0.25, 0.25, 0.25], ["Li", "4a", 0, 0, 0], ["Pu", "4b", 0.5, 0.5, 0.5], ["Br", "24e", 0.2448, 0, 0]]}}, "values": {"formation_energy_eV_per_atom": -1.977, "energy_above_hull_meV_per_atom": 0, "band_gap_eV": 1.08, "gap_is_direct": true, "least_direct_gap_eV": 1.08, "density_g_per_cm3": 5.66, "volume_Å3_per_atom": 34.54, "magnetic_order": "ferromagnetic", "kind_of_order_is_decided_in_this_method": false, "net_moment_μB_per_formula_unit": 5.0, "formation_energy_with_spin_orbit_eV_per_atom": -1.964, "band_gap_with_spin_orbit_eV": 0.82, "dimensions_of_bonding": 3, "is_polar": false, "nearest_neighbours_Å": {"Li–Br": 2.72, "Pu–Br": 2.85, "Fr–Br": 3.94}, "neighbours": {"Fr": "12 Br at 3.94 Å [FrBr₁₂ cuboctahedron]", "Li": "6 Br at 2.72 Å [LiBr₆ octahedron]", "Pu": "6 Br at 2.85 Å [PuBr₆ octahedron]", "Br": "1 Li at 2.72 Å, 1 Pu at 2.85 Å and 4 Fr at 3.94 Å"}, "lowest_mixture_of_other_formulas": [{"formula": "Fr2PuBr5", "space_group": "Pnma", "share_of_atoms": 0.8, "formation_energy_eV_per_atom": -2.004, "structure_is_by_analogy": true}, {"formula": "LiBr", "space_group": "Fm-3m", "share_of_atoms": 0.2, "formation_energy_eV_per_atom": -1.736, "structure_is_from": "the Materials Project"}], "energy_above_that_mixture_meV_per_atom": -26}, "notes_on_the_results": {"notes": ["Opposed spins lay about as low or lower in the rougher runs, and that order may not have been relaxed in the structure by which parallel spins then gained, so the kind of order isn't decided.", "Through its 6 Br, Li shares corners with 6 Pu. Through its 6 Br, Pu shares corners with 6 Li. That count leaves out Fr.", "The formation energy is relative to bcc Fr (a calculated form, as the solid has never been made), bcc Li, distorted δ-Pu (not its usual form, antiferromagnetic in r²SCAN+rVV10, unlike the real metal) and solid Br₂.", "The relaxed crystal is itself among the listed phases, one built by analogy with a form of Cs₂LiCeBr₆.", "A distortion to a lower symmetry strains the crystal by up to 0.5% and shifts atoms by up to 0.02 Å, which is averaged out in the structure that is given.", "The band gap is direct, at L. Both edges of the gap belong to the majority spin. The valence bands are as high at X, to within 0.01 eV. r²SCAN puts the filled 5f levels of plutonium too high and the empty ones too low, so the real gap may be much wider than r²SCAN's, as it was by 1.5 to 2 eV in our tests of three dioxides."]}, "run_times": {"relaxation_and_ground_state": ["r²SCAN+rVV10 single point, 8 runs (10 atoms, spin-polarised): from 41 s (4×4×4 k-mesh, light settings) to 1.9 min (48 k-points, light settings) on 4 vCPUs (Intel Xeon), summing to 8.7 min.", "r²SCAN+rVV10 single point, 12 runs (spin-polarised): from 32 s (20 atoms, 32 k-points, light settings) to 9.4 min (20 atoms, 64 k-points) on 16 vCPUs (Intel Xeon), summing to 26 min.", "r²SCAN+rVV10 relaxation, 7 runs (spin-polarised): from 31 s (10 atoms, 5×5×5 k-mesh, 2 steps) to 16 min (20 atoms, 15 k-points, 8 steps) on 16 vCPUs (Intel Xeon), summing to 28 min.", "r²SCAN+rVV10 single point with band energies, 2 runs (10 atoms, 120 k-points, spin-polarised): 79 s (bands at 67 k-points) and 90 s (bands at 38 k-points) on 16 vCPUs (Intel Xeon).", "r²SCAN+rVV10 single point with band energies (10 atoms, 16 k-points, bands at 14 k-points, spin-polarised): 92 s on 4 vCPUs (Intel Xeon).", "r²SCAN+rVV10+SOC single point with band energies, 2 runs (10 atoms, 16 k-points): 1.7 min (bands at 14 k-points) and 7.6 min (with a search for the band edges over many further k-points) on 16 vCPUs (Intel Xeon).", "Together these used 18 vCPU-hours."]}}